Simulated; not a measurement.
{"formula": "NiCo3O8", "space_group": "C2/m", "property": "relaxed structure and formation energy", "method": {"name": "r²SCAN+U (U = 2.4 eV on Ni and 2.3 eV on Co)", "program": "dft", "known_error": "On oxides and halides with a U in our tests, it missed measured formation enthalpies by 0.03 eV per atom and volumes by 1% on average. Its competing phases and elements may have used any of our builds. Put on one zero, their energies agreed within 0.13 meV per atom in nine of ten, but about one magnetic run in fifty ended in another state."}, "notes": ["A learned potential took the relaxation's first steps, and DFT finished it. No distortion of lower symmetry was looked for, except any that an order of spins or orbitals brings, so the crystal may be unstable against one.", "The hull is built from a list of measured and predicted phases of these elements, in the same method. Most of those were relaxed by a learned potential and then loosely by DFT, which in a few left the potential's cell as it was.", "The energies of the metals with a U, and of O₂, F₂ and Cl₂, each have a shift that is fitted to measured formation enthalpies.", "A label such as Co1 counts that element's sites, in the structure's order.", "The formation energy is relative to Ni's fitted energy, Co's fitted energy and O₂'s fitted energy.", "Its gap is called direct or indirect in the zone of the magnetic cell, which is twice as large as the crystal's primitive cell and folds its bands.", "In our tests on oxides, the gap in r²SCAN with a U missed measured ones by 0.5 eV on average, and was about as often too wide as too narrow.", "r²SCAN+U can choose the wrong magnetic order, or give one to a crystal that really has none.", "With a U, an order of the d orbitals can distort a crystal far more than it really does."], "caution": "Some of these results are doubtful; see the notes after them.", "values": {"formation_energy_eV_per_atom": -0.759, "energy_above_hull_meV_per_atom": 213, "band_gap_eV": 1.42, "gap_is_direct": false, "least_direct_gap_eV": 1.46, "density_g_per_cm3": 4.95, "volume_Å3_per_atom": 10.17, "magnetic_order": "antiferromagnetic", "kind_of_order_is_decided_in_this_method": true, "net_moment_μB_per_formula_unit": 0.0, "dimensions_of_bonding": 3, "is_polar": false, "nearest_neighbours_Å": {"Co–O": 1.85, "Ni–O": 1.86}, "neighbours": {"Ni": "6 O (2 at 1.86 and 4 at 1.87 Å) [NiO₆ octahedron, angles 84 to 96°]", "Co1": "6 O (4 at 1.86 and 2 at 1.89 Å) [CoO₆ octahedron, angles 83 to 97°]", "Co2": "6 O (2 at 1.85, 2 at 1.87 and 2 at 1.90 Å) [CoO₆ octahedron, angles 83 to 97°]", "O1": "1 Ni at 1.86 Å and 2 Co at 1.87 Å", "O2": "3 Co (2 at 1.85 and 1 at 1.89 Å)", "O3": "2 Co at 1.86 and 1.90 Å and 1 Ni at 1.87 Å"}, "shortest_distances_of_other_pairs_Å": {"Co–Co": 2.75, "Ni–Co": 2.75}, "lowest_mixture_of_other_formulas": [{"formula": "Co3O4", "space_group": "Fd-3m", "share_of_atoms": 0.583, "formation_energy_eV_per_atom": -1.309, "structure_is_from": "the Materials Project"}, {"formula": "O2", "share_of_atoms": 0.238}, {"formula": "Ni7O8", "space_group": "Fm-3m", "share_of_atoms": 0.179, "formation_energy_eV_per_atom": -1.166, "structure_is_from": "our own calculations"}], "energy_above_that_mixture_meV_per_atom": 213}, "structure": {"cell": {"a": 9.715, "b": 5.495, "c": 5.506, "beta": 123.87}, "sites": [["Ni", "2a", 0, 0, 0], ["Co", "2c", 0, 0, 0.5], ["Co", "4e", 0.25, 0.25, 0], ["O", "4i", 0.2307, 0, 0.2088], ["O", "4i", 0.2339, 0, 0.7593], ["O", "8j", 0.0155, 0.2269, 0.7641]], "relaxed_in": "r²SCAN+U (U = 2.4 eV on Ni and 2.3 eV on Co)", "before_relaxation": {"source": "a calculated one from the Materials Project", "space_group": "R-3m", "cell": {"a": 5.632, "c": 13.811}, "sites": [["Ni", "3a", 0, 0, 0], ["Co", "9d", 0.5, 0, 0.5], ["O", "6c", 0, 0, 0.2359], ["O", "18h", 0.1478, 0.8522, 0.0877]]}}, "notes_on_the_results": {"notes": ["The crystal's relaxation began in space group R-3m with 12 atoms in the primitive cell, and didn't keep that symmetry.", "Through its 6 O, Ni shares edges with 6 Co. Through its 6 O, each Co shares edges with 2 Ni and 4 Co.", "Another structure of this formula, one from the Materials Project in space group R-3m, lies 37 meV per atom below the crystal. That structure has a formation energy of −0.795 eV per atom and 10.4 Å³ per atom, and is listed with 12 atoms in its primitive cell. On its own mesh of k-points, that structure's gap is 1.4 eV in r²SCAN+U (a full calculation may find another magnetic order, and a gap that differs by about 1 eV).", "Occupations of the d shells' natural orbitals, out of 1 for each spin, with U = 2.3 eV on Co and 2.4 eV on Ni: Ni, 1.00, 0.99 × 2, 0.55, 0.53 in both spins; Co2, majority 0.99 × 3, 0.56, 0.55 and minority 0.99, 0.98, 0.51, 0.35, 0.16; Co1, majority 0.99 × 3, 0.57, 0.54 and minority 0.99, 0.98, 0.51, 0.36, 0.15.", "The electrons with a U may settle in several states, and this is the lowest that a search found in this cell. The orbitals with a U have less symmetry than the starting structure, and the atoms were free to follow."]}, "run_times": {"relaxation_and_ground_state": ["The learned potential PET-OMat, first guess at the structure, which DFT may not use (12 atoms): 11 s on 4 vCPUs (Intel Xeon).", "r²SCAN+U single point, 22 runs: from 6 s (12 atoms, 4×4×4 k-mesh, spin-polarised) to 48 s (24 atoms, 32 k-points, spin-polarised, light settings) on 4 vCPUs, summing to 9.3 min.", "r²SCAN+U single point, 7 runs (spin-polarised): from 14 s (12 atoms, 6×6×6 k-mesh, light settings) to 73 s (24 atoms, 108 k-points, light settings) on 16 vCPUs, summing to 3.2 min.", "r²SCAN+U search for the lowest filling of the orbitals, 4 runs (spin-polarised, light settings): from 96 s (12 atoms, 16 k-points) to 5.8 min (12 atoms, 3×3×3 k-mesh) on 4 vCPUs (Intel Xeon), summing to 13 min.", "r²SCAN+U relaxation (12 atoms, 4×4×4 k-mesh, spin-polarised, 5 steps): 21 s on 4 vCPUs (Intel Xeon).", "r²SCAN+U relaxation, 6 runs (spin-polarised): from 11 s (12 atoms, 4×4×4 k-mesh, 6 steps) to 83 s (24 atoms, 200 k-points, 7 steps) on 16 vCPUs, summing to 3.4 min.", "r²SCAN+U single point with band energies, 2 runs (24 atoms, 200 k-points, spin-polarised): 27 s (bands at 51 k-points) and 42 s (bands at 97 k-points) on 16 vCPUs.", "Together these used 3.6 vCPU-hours."]}}